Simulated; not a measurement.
{"formula": "Bi3Al5O12", "space_group": "Ia-3d", "property": "dielectric response", "method": {"name": "r²SCAN perturbation theory, at 0 K", "program": "dft", "known_error": "In our tests of r²SCAN on salts of Pb or Bi, without spin–orbit coupling, the static permittivity was typically 17% from the measured one and up to 68% (12 crystals), and no electronic permittivity under 10 was compared with a measurement."}, "notes": ["The indices and the reflectance, at normal incidence, hold well below the gap and above the vibrations, and the polarisability is by Clausius and Mossotti's relation.", "Tensors have x along a and y in the plane of a and b, and a Born tensor is that of the atom at its site's listed position, with a row for each direction of the field. An element's sites are numbered in the structure's order.", "The listed frequencies are harmonic, at Γ and transverse, with each degenerate set given once. Stability away from Γ wasn't calculated.", "The remaining notes are on the crystal's structure and ground state.", "With spin–orbit coupling a gap in r²SCAN is usually too narrow, so it needn't be nearer the real one than the gap without."], "caution": "The crystal's structure or ground state is in some doubt; see the notes after the results.", "structure": {"cell": {"a": 12.269}, "sites": [["Bi", "24c", 0.125, 0, 0.25], ["Al", "16a", 0, 0, 0], ["Al", "24d", 0.375, 0, 0.25], ["O", "96h", 0.0343, 0.0464, 0.6468]], "relaxed_in": "r²SCAN", "starting_structure": "a calculated one from the Alexandria database"}, "values": {"static_permittivity": 35.1, "electronic_permittivity": 4.54, "ionic_permittivity": 30.6, "refractive_index": 2.13, "principal_refractive_indices": [2.13, 2.13, 2.13], "birefringence": 0.0, "reflectance_below_the_gap": 0.13, "electronic_polarisability_Å3_per_formula_unit": 29.8, "static_permittivity_tensor": [[35.1, 0, 0], [0, 35.1, 0], [0, 0, 35.1]], "electronic_permittivity_tensor": [[4.54, 0, 0], [0, 4.54, 0], [0, 0, 4.54]], "born_charges_e": [{"site": "Bi", "mean": 4.73, "tensor": [[5.03, 0, 0], [0, 4.59, -0.46], [0, -0.46, 4.59]]}, {"site": "Al1", "mean": 3.12, "tensor": [[3.12, 0.37, 0.51], [0.51, 3.12, 0.37], [0.37, 0.51, 3.12]]}, {"site": "Al2", "mean": 2.82, "tensor": [[3.52, 0, 0], [0, 2.46, 0.38], [0, -0.38, 2.46]]}, {"site": "O", "mean": -2.41, "tensor": [[-2.45, -0.04, 0.17], [-0.08, -2.44, 0.44], [0.38, 0.22, -2.33]]}], "infrared_active_frequencies_cm-1": [50, 85, 114, 181, 230, 269, 306, 345, 381, 414, 430, 446, 478, 499, 675, 696, 745], "permittivity_that_each_adds": [0.46, 12.4, 10.8, 0.31, 0.22, 0.53, 2.4, 0.28, 0.03, 1.59, 0.54, 0.01, 0.16, 0.06, 0.48, 0.24, 0.11], "other_optical_frequencies_cm-1": [49, 56, 60, 72, 92, 92, 95, 110, 131, 133, 147, 173, 197, 206, 213, 223, 227, 228, 237, 240, 254, 270, 271, 273, 277, 286, 299, 303, 312, 325, 326, 329, 334, 336, 340, 347, 361, 365, 369, 379, 389, 389, 395, 406, 412, 422, 423, 427, 430, 437, 449, 478, 481, 483, 486, 495, 502, 519, 520, 541, 553, 566, 598, 659, 669, 677, 685, 689, 693, 718, 719, 720, 723, 726, 740, 751, 758, 805, 806, 820], "highest_polar_longitudinal_frequency_cm-1": 800}, "ground_state": {"method": "r²SCAN", "program": "dft", "energy_above_hull_meV_per_atom": 59, "magnetic_order": "none"}, "notes_on_the_results": {"notes": ["Of the 30.6 that the ions add to the mean permittivity, 12.4 comes from the vibration at 85 cm⁻¹ (kinetic energy 75% Bi and 15% O) and 10.8 from that at 114 cm⁻¹ (45% Bi, 32% O and 22% Al). The lowest vibration that adds 0.1 or more is at 50 cm⁻¹ (97% Bi), and adds 0.46. The polar vibrations' mean frequency, weighted by what each adds and taken over inverse squares, is 105 cm⁻¹.", "The lowest optical vibration's kinetic energy is 96% Bi, and the highest one's 58% O and 42% Al.", "The structure's symmetry forbids piezoelectricity.", "The remaining notes are on the crystal's structure and ground state.", "The ground state's band edges weren't searched for again with spin–orbit coupling, so its gap with that may be too wide.", "Without spin–orbit coupling, a wide gap in r²SCAN of an oxide of Bi is typically within about 10% of the measured edge of absorption."]}, "run_times": {"this_property": ["r²SCAN DFPT Γ-point phonons, permittivity and Born charges with their ground state (80 atoms, 3×3×3 k-mesh, further k-points of its own for the field's response): 4.6 min on 16 vCPUs (AMD EPYC)."]}}